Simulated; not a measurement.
{"formula": "ZrGeTeSe3", "space_group": "Cmc2_1", "property": "electric field gradients and quadrupole couplings", "method": {"name": "r²SCAN+rVV10", "program": "dft", "known_error": "In our tests on 74 crystals, 83 quadrupole couplings of various elements lay typically 10% from the measured ones, and within 25% four times in five, though small ones can be far off."}, "notes": ["The gradients are for atoms at rest. Vzz is the tensor's principal value of largest size. A coupling is the size of eQVzz/h, for the isotope's tabulated quadrupole moment Q (Stone, IAEA, INDC(NDS)-0833, 2021). A site's number counts its element's sites in the structure's order.", "Spin–orbit coupling is left out, which can move the gradients at and beside Te. In our tests it moved some heavy elements' by next to nothing, and Bi's in Bi₂Se₃ by over half.", "The remaining notes are on the crystal's structure and ground state.", "Without spin–orbit coupling, a narrow gap in r²SCAN+rVV10 of a compound of Sb, Te, Hg or Tl can be too wide as well as too narrow."], "values": {"sites": {"Zr": {"Vzz_1e21_V_per_m2": -2.82, "asymmetry": 0.15, "isotope": "91Zr", "quadrupole_coupling_size_MHz": 12.0, "highest_NQR_line_MHz": 3.59}, "Ge": {"Vzz_1e21_V_per_m2": -13.3, "asymmetry": 0.12, "Vzz_axis": "at 53° to its shortest bond (to Se)", "isotope": "73Ge", "quadrupole_coupling_size_MHz": 63.0, "highest_NQR_line_MHz": 10.5}, "Te": {"Vzz_1e21_V_per_m2": 81.6, "asymmetry": 0.02}, "Se1": {"Vzz_1e21_V_per_m2": -20.1, "asymmetry": 0.78}, "Se2": {"Vzz_1e21_V_per_m2": 17.7, "asymmetry": 0.03}, "Se3": {"Vzz_1e21_V_per_m2": 34.7, "asymmetry": 0.02}}}, "structure": {"cell": {"a": 3.804, "b": 15.383, "c": 10.462}, "sites": [["Zr", "4a", 0, 0.1511, 0], ["Ge", "4a", 0, 0.2743, 0.2037], ["Te", "4a", 0, 0.4945, 0.4735], ["Se", "4a", 0, 0.1233, 0.7315], ["Se", "4a", 0, 0.2285, 0.4286], ["Se", "4a", 0, 0.4026, 0.6769]], "relaxed_in": "r²SCAN+rVV10", "starting_structure": "a calculated one from the Open Quantum Materials Database"}, "ground_state": {"method": "r²SCAN+rVV10", "program": "dft", "energy_above_hull_meV_per_atom": 21, "magnetic_order": "none"}, "notes_on_the_results": {"notes": ["Among the atoms of Ge, Vzz lies along 2 different directions.", "By Löwdin's projections, Ge's p orbital along the axis of Vzz holds 0.92 electrons, and the two across it 0.67 each on average. These counts move charge from anions to cations, so they compare only between sites with like neighbours, and to about 0.03 electron. In our tests such counts followed large changes of a gradient, but not always those of about 10%."]}, "run_times": {"this_property": ["r²SCAN+rVV10 single point with electric field gradients (12 atoms, 120 k-points): 40 s on 4 vCPUs (AMD EPYC).", "r²SCAN+rVV10 single point (12 atoms, 120 k-points): 54 s on 4 vCPUs (AMD EPYC).", "Together these used 6.3 vCPU-minutes."]}}